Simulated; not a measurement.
{"formula": "Na2AgYCl6", "space_group": "R3", "property": "band gap", "method": {"name": "HSE06, without phonons or spin–orbit coupling, but for the values that name the coupling", "program": "dft"}, "notes": ["HSE06's band edges were sought on its k-mesh, at points where the ground state's bands lie at or near their edges, and where its own levels pointed to a narrower gap. So a place that symmetry doesn't fix is usually taken from those bands, and is only rough.", "Coordinates of k are in the reciprocal axes of the conventional cell."], "structure": {"cell": {"a": 6.863, "c": 18.383}, "sites": [["Na", "3a", 0, 0, 0], ["Na", "3a", 0, 0, 0.4916], ["Ag", "3a", 0, 0, 0.2015], ["Y", "3a", 0, 0, 0.6909], ["Cl", "9b", 0.0337, 0.3417, 0.765], ["Cl", "9b", 0.0345, 0.6706, 0.266]], "relaxed_in": "r²SCAN+rVV10", "starting_structure": "a calculated one from the Alexandria database"}, "values": {"band_gap_eV": 5.3, "gap_type": "indirect", "valence_top_at": "near k = (0, 0, 1)", "conduction_bottom_at": "zone-boundary point k = (0, 0.5, 1)", "least_direct_gap_eV": 5.42, "least_direct_gap_at": "zone-boundary point k = (0, 0.5, 1)", "band_gap_with_spin_orbit_eV": 5.26}, "ground_state": {"method": "r²SCAN+rVV10", "program": "dft", "energy_above_hull_meV_per_atom": 13, "band_gap_eV": 4.17, "magnetic_order": "none"}, "notes_on_the_results": {"notes": ["The gap with spin–orbit coupling is HSE06's, less the 0.04 eV that the coupling takes from the gap in r²SCAN on this structure."], "on_the_method": {"known_error": "In our tests on ten ionic halides to which it gave 4 to 6 eV, HSE06 was 1.1 to 2.6 eV narrower than the measured band gap."}}, "run_times": {"this_property": ["HSE06 single point with band energies (10 atoms, 25 k-points, bands at 4 k-points): 11 s on 16 vCPUs (AMD EPYC).", "r²SCAN single point, 2 runs (10 atoms): 10 s (50 k-points) and 50 s (196 k-points) on 4 vCPUs (Intel Xeon).", "r²SCAN single point with band energies, 2 runs (10 atoms, 50 k-points): 20 s (bands at 21 k-points) and 28 s (bands at 42 k-points) on 4 vCPUs (Intel Xeon).", "r²SCAN+SOC single point with band energies (10 atoms, 50 k-points, with a search for the band edges over many further k-points): 28 s on 16 vCPUs (Intel Xeon).", "Together these used 18 vCPU-minutes.", "Of these, the runs added for a study of the band edges with spin–orbit coupling (methods run: r²SCAN, r²SCAN+SOC) used 15 vCPU-minutes.", "A calculation may also rest on runs that weren't added for it."]}}